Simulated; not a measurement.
{"fragment": "cyclo[CCHCHCHCHCH]", "formula": "C6H5", "face": "Ir(111)", "about": "Part of a network of reactions for the thermal atomic layer deposition of Ir on itself. The slab was cut from the crystal at rev-vdW-DF2's lattice (a = 3.859 Å), and is 11.1 Å thick, with its lowest 67% of atoms held. In rev-vdW-DF2's tests of this slab with Cl, CO and an adatom, a finer k-mesh than the energies' moved an energy of adsorption by up to 0.02 eV (1.0%), a wider cell (where the site was the same) by 0.05 eV (2.3%), and more held layers by 0.06 eV (2.9%), where the percentages are of those energies' mean size.", "method": "Plane-wave PAW DFT. rev-vdW-DF2 made the structures and vibrations, from starts that learned potentials proposed, and r²SCAN+rVV10, optB88-vdW and RPBE are single points on those structures. optB88-vdW is close kin to rev-vdW-DF2, so their agreement shows little, and RPBE has no dispersion, so it binds large fragments too weakly. A star marks what is adsorbed. Each fragment is alone in its cell on a clean face, where a film that grows is crowded and rough. Energies are electronic, with no zero-point energy unless they say so. The slab is Ir96, with its lowest 64 atoms held, in a cell of 1.03 nm² by 27.5 Å, with a dipole correction. Its k-mesh is 2×2 shifted for structures and 3×3 shifted for energies, which are extrapolated from a Gaussian smearing of 0.2 eV. Each energy had a search for lower electronic states. rev-vdW-DF2's also tested for a magnet, and the other methods have spin only where it found one. Free molecules and solids were relaxed in rev-vdW-DF2 too, in cells and meshes of their own, and each method has one cutoff for them and the slab. Atoms count as bonded within 1.22 times the sum of their covalent radii plus 0.1 Å, and hollows of different stacking aren't told apart. Wavenumbers are with the slab held still, so by the reduced mass the stretch of a bond to one of its atoms is too low, by up to about half where that atom is much the lighter.", "search": "The learned potential PET-MAD relaxed 64 starts, which were made by docking it at random sites. It then tried 32 changes to the lowest. Another learned potential relaxed 96 more starts. DFT relaxed 5 of the proposed structures.", "known_errors": ["Against 9 binding energies of H, O and small molecules on Ru, Rh and Ir, derived from measurements, the mean absolute error was 0.33 eV (29% of the mean size) in rev-vdW-DF2, 0.49 (43%) in r²SCAN+rVV10, 0.33 (29%) in optB88-vdW and 0.29 (25%) in RPBE. In rev-vdW-DF2, all of them were too strong. RPBE's error is mostly that of NH₃ and two alkanes, which it binds too weakly or not at all. In rev-vdW-DF2, 7 differences between them of over 0.2 eV (0.61 on average) were 25% off, and 100% had the right sign. So rev-vdW-DF2 missed our pass mark (0.2 eV and 25%, with differences under 50% off and 85% right in sign). Trends between faces are barely tested. No measured case had a halogen, a precursor or a large ligand, or was on Mo or a compound.", "A random 75 early fragments were searched again, about three times as hard and from another seed. In rev-vdW-DF2 that found a state over 0.1 eV lower (3% of a mean formation energy) in 6 of them, by at most 0.8 eV. The larger ones among them had had about 50 to 65 starts on PET-MAD, where later ones have 112."], "first_starts_that_became_something_else_on_PET-MAD": {"cyclo[CCCHCHCHCH]* + H*": 2, "cyclo[CCHCCHCHCH]* + H*": 2, "CHCHCHCHCC* + H*": 1, "cyclo[CCHCHCCHCH]* + H*": 1}, "formation_energy_eV": {"reaction": "6 CH4(g) → cyclo[CCHCHCHCHCH]* + 9.5 H2(g)", "rev-vdW-DF2": 5.13, "r²SCAN+rVV10": 5.63, "optB88-vdW": 5.32, "RPBE": 7.48, "range": "2.35 eV, 40% of their mean size (0.50 eV without RPBE)", "signs": "agree"}, "in_rev-vdW-DF2": {"bonded": "C to 1 Ir (×6)", "bonds_to_the_slab_Å": {"C1–Ir(s)": [2.0], "C2–Ir(s)": [2.13], "C4–Ir(s)": [2.26], "C6–Ir(s)": [2.17], "C8–Ir(s)": [2.26], "C10–Ir(s)": [2.13]}, "own_bonds_Å": {"C1–C2": 1.46, "C2–C4": 1.43, "C4–C6": 1.48, "C6–C8": 1.48, "C1–C10": 1.46, "C8–C10": 1.43}, "bader_charge_e": -0.21, "bader_charges_e": {"C1": -0.17, "C2": -0.09, "C4": -0.07, "C6": -0.06, "C8": -0.07, "C10": -0.09}, "work_function_eV": {"clean": 5.75, "with_it": 4.6}, "d_band_centre_of_the_bonded_atoms_when_clean_eV": -2.13, "largest_move_of_a_slab_atom_Å": 0.17, "wavenumbers_cm-1": "129 184 186 329 357 426 516 527 544 571 637 819 824 829 860 880 900 944 952 964 1087 1103 1174 1279 1321 1326 1337 1385 3009 3047 3048 3056 3057", "poses_and_their_eV_above_it_on_the_structures_mesh": [["C to 1 Ir (×6)", 0.0], ["C to 1 Ir (×6)", 0.04], ["C to 1 Ir (×6)", 0.1], ["C to 1 Ir (×6)", 0.88]], "structure_Å": "C1 0.00 0.00 1.77; C2 1.20 0.74 2.17; H3 1.11 1.77 2.53; C4 2.44 0.03 2.23; H5 3.32 0.55 2.60; C6 2.51 -1.45 2.16; H7 3.29 -1.90 2.78; C8 1.19 -2.13 2.23; H9 1.18 -3.15 2.60; C10 -0.05 -1.41 2.16; H11 -0.98 -1.84 2.53; Ir(s) -1.02 0.59 0.14; Ir(s) 1.83 0.62 0.14; Ir(s) 3.15 -1.82 0.12; Ir(s) 0.38 -1.90 0.14"}, "run_times": ["a search for a fragment's poses with the learned potential PET-MAD (107 atoms): 302 s on 16 vCPUs (AMD EPYC).", "relaxations with a learned potential, and not DFT (107 atoms): 17 s on one shared H100.", "rev-vdW-DF2 relaxation of a slab, 6 runs (96 to 107 atoms): 58 to 211 s each on 16 vCPUs (AMD EPYC).", "rev-vdW-DF2 single point on a slab, with a search for lower electronic states, 3 runs (96 to 107 atoms): 30 to 496 s each on 16 vCPUs (AMD EPYC).", "r²SCAN+rVV10 single point on a slab, with a search for lower electronic states, 2 runs (96 to 107 atoms): 206 to 234 s each on 16 vCPUs (AMD EPYC).", "optB88-vdW single point on a slab, with a search for lower electronic states, 2 runs (96 to 107 atoms): 52 to 83 s each on 16 vCPUs (AMD EPYC).", "RPBE single point on a slab, with a search for lower electronic states, 2 runs (96 to 107 atoms): 39 to 50 s each on 16 vCPUs (AMD EPYC).", "rev-vdW-DF2 force constants of an adsorbate by finite differences in the DFT code, 2 runs (107 atoms): 616 to 703 s each on 16 vCPUs (AMD EPYC)."]}